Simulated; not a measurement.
{"formula": "MgSn(BO3)2", "space_group": "R-3", "property": "point defect", "of": {"defect": "Be on B's site"}, "method": {"name": "r²SCAN supercell at one k-point, searched from several starting structures in PBEsol, relaxed in VASP, given its energies by single points in our DFT code, corrected for its size, and set against HSE06's band edges", "program": "VASP 6.6.1 for the supercells' structures, with our DFT code for their energies, our DFT code for the band edges and the permittivity, and pydefect 0.10.1 for the correction", "known_error": "Twenty-four acceptors' levels were 0.26 eV from measured ones on average, and mostly too deep, and localised holes were up to 0.8 eV too deep; formation energies were 0.5 eV off for Schottky and Frenkel pairs, nearly all in halides, and a like calculation of neutral oxygen vacancies was 0.8 eV off. All those tests but the oxygen vacancies' had VASP's energies for the supercells, and not our DFT code's. The cells weren't relaxed again in our DFT code, which would usually change the energies only slightly. A capture's relaxation and emission peak are more sensitive to that."}, "notes": ["Charges from +3 to −1 were calculated, in a supercell of 110 atoms whose images lie 10.3 Å apart. There, at one mean-value k-point, away from Γ, VASP relaxed 20 defect structures with PBEsol, and then, with r²SCAN, the best at each charge that the defect held. A relaxation stops, often at its first step in the second functional, once it is predicted to gain under 4 meV more in the first or 8 meV in the second, and that gain is counted. One that runs out of steps may have up to 50 meV left. The size correction (after Kumagai and Oba) uses a static permittivity of 7.4 to 8.4 by axis.", "The remaining notes are on the crystal's structure and ground state.", "The gap in r²SCAN is typically 20 to 30% too narrow, by our tests."], "caution": "Some of these results are doubtful; see the notes after them.", "structure": {"cell": {"a": 4.715, "c": 14.937}, "sites": [["Mg", "3a", 0, 0, 0], ["Sn", "3b", 0, 0, 0.5], ["B", "6c", 0, 0, 0.248], ["O", "18f", 0.0024, 0.2932, 0.2485]], "relaxed_in": "r²SCAN", "starting_structure": "a calculated one from the Materials Project"}, "values": {"host_band_gap_eV": 5.84, "stable_charges": null, "transition_levels": [{"charges": "+2/+1", "above_valence_band_eV": null, "below_conduction_band_eV": null}, {"charges": "+1/0", "above_valence_band_eV": null, "below_conduction_band_eV": null}, {"charges": "0/-1", "above_valence_band_eV": 1.96, "below_conduction_band_eV": 3.88, "kind": "hole localised at the defect"}], "formation_energy_with_fermi_level_at_valence_band_top_eV": {"+3": null, "+2": null, "+1": null, "0": 2.22, "-1": 4.18}, "formation_energy_with_fermi_level_in_mid_gap_eV": 1.26, "growth_for_these_energies": {"favours_the_defect": "most", "chemical_potentials_from_elements_at_0_K_eV": {"Be": -4.86, "B": -5.06}, "in_equilibrium_with": ["O₂ gas at 1000 K and 1 bar", "solid SnO₂ from the Materials Project", "solid BeO from the Materials Project", "solid Mg₅SnO₄(BO₃)₂ from the Materials Project"]}, "unpaired_electrons": {"+2": null, "+1": 0, "0": 1, "-1": 0}, "capture_of_a_carrier": {"charge_before": 0, "captures": "electron", "zero_phonon_line_eV": 3.88, "relaxation_energy_eV": 1.21, "mean_phonon_energy_meV": 80, "huang_rhys_factor": 15.1, "classical_barrier_to_nonradiative_capture_eV": 1.47, "emission_peak_if_radiative_eV": 2.67, "emission_width_at_300_K_eV": 0.77}}, "ground_state": {"method": "r²SCAN", "program": "our DFT code", "energy_above_hull_meV_per_atom": 0, "magnetic_order": "none"}, "notes_on_the_results": {"notes": ["Aligned by the mean electrostatic potential, HSE06's valence-band top lies 0.89 eV below r²SCAN's, and its conduction-band bottom 0.25 eV above r²SCAN's, whose gap is 4.70 eV with the supercell's settings. These values leave out spin–orbit coupling, which hardly changes the ground state's gap. Unless it is said below, a deep level stays put while those edges move, so its depth changes by that edge's shift.", "The formation energies and levels are from single points in our DFT code with r²SCAN, at the same k-point, on the structures that VASP relaxed: the perfect cell's and the defect's at charges of +3, +2, +1, 0 and −1, and also as the trapped hole distorts it. The elements' energies are our DFT code's too, as the chemical potentials are. The structures, the spins, the orbitals that decide which states count and the relaxation that follows a capture are VASP's. So are r²SCAN's own gap and band edges above, and the energy by which the perfect crystal traps a carrier, which therefore compares only roughly with the energies here.", "At the level (0/−1) the hole is localised on a single O (one with 1 Be, 1 Mg and 1 Sn neighbours). Its energy is taken from the orbital that it empties, in the distorted cell with that orbital filled, since r²SCAN would spread it out, and moves with the valence-band top from r²SCAN to HSE06.", "At a charge of −1, it has 3 O at 1.52 Å, where B had 3 O at 1.38 Å. At a charge of +2, with one unpaired electron and 71% of the atoms' spin on two O, it has 4 O at 1.52 to 1.68 Å, where B had 3 O at 1.38 Å (of which 1 O is now 2.32 Å away), and lies 1.4 Å off the site, and one O atom has moved 1.2 Å off its site, and two O have formed a bond of 1.36 Å. At a charge of 0 the defect has the localised hole. 80% of its orbital is on one O. The O's bond to Be, of 1.52 Å, lengthens by 0.08 Å, its bond to Sn, of 1.98 Å, lengthens by 0.15 Å, and its bond to Mg, of 2.00 Å, lengthens by 0.14 Å.", "At a charge of +1 it or the atoms near it can rearrange, but the best such structure that was found misses being stable by 0.67 eV where it comes nearest: it has 3 O at 1.50 to 1.73 Å, where B had 3 O at 1.38 Å, and lies 1.0 Å off the site, and two O have formed a bond of 1.52 Å.", "At a charge of 0 the defect can capture an electron from the conduction-band bottom, which frees 3.88 eV. The atoms then move, by 2.1 amu^½ Å in mass-weighted distance, and give 1.21 eV to phonons, so the emission peaks at 2.67 eV. Of that relaxation, 0.36 eV is the correction for the cell's size, mostly for the ions' polarisation beyond it. The motion and its forces are only those within the cell. By the forces that set off that motion, the phonons' mean energy is 80 meV, and so the Huang–Rhys factor is 15. That makes the band 0.73 eV wide at half its height in the cold, and 0.77 eV at 300 K. The two states' parabolas cross 1.5 eV up, which is the classical barrier to capture without light. Any error in HSE06's gap passes into these energies. Stiff modes rule the phonons' mean energy, so the Huang–Rhys factor is a lower bound. The electron is taken from its band's edge, though by this method it first traps itself in this crystal, by 0.64 eV, which would lower the zero-phonon line by as much. In our tests in GaN, this method's emission peaks were 0.15 to 0.9 eV too low.", "The closed shell at a charge of +1 came out unstable beside a stable open one, from whose structure it wasn't started. So a lower form or spin of it may have been missed, and its energy and levels aren't settled. By this method a hole also traps itself in the perfect crystal, by 0.70 eV, so no more than the rest of its depth binds it to the defect.", "These numbers aren't settled, and are only for information. With the Fermi level at the valence-band top, the formation energy came out at 2.30 eV at a charge of +1.", "O₂ is taken as no richer than at 1000 K and 1 bar, and all else is at 0 K. With the Fermi level less than 1.66 eV below the conduction-band bottom its energy is below zero, so it would form until it had pushed the Fermi level back.", "The size correction reaches 1.9 eV, so the energy at a charge of +3 is less sure. Only the nearest neighbours are listed, so longer bonds may be left out. HSE06 often makes so wide a gap too narrow, by a few tenths of an eV or, in the widest, by over 2 eV, so levels may lie further from one edge or both than is given, and one just inside the true gap may be missed. The edges' error also passes into the formation energies of charged states, and of those with a shallow or localised carrier.", "With two or more holes, this defect may have a lower structure than the search found, since two O atoms can then bond, and not every pair was tried. So the values that this is likeliest to change aren't given, and the others are for the structures that were found."]}, "run_times": {"this_property": ["Our DFT code, r²SCAN single point, 8 runs: from 6 s (10 atoms, 100 k-points) to 95 s (110 atoms, 1 k-point) on 4 vCPUs, summing to 6.1 min.", "Our DFT code, HSE06 single point with band energies (10 atoms, 4×4×4 k-mesh, bands at 1 k-point): 15 s on 16 vCPUs (AMD EPYC).", "Our DFT code, r²SCAN single point with band energies, 2 runs (10 atoms, 200 k-points): 6 s (bands at 21 k-points) and 8 s (bands at 4 k-points) on 4 vCPUs.", "Our DFT code, r²SCAN DFPT Γ-point phonons, permittivity and Born charges with their ground state (10 atoms, 100 k-points, further k-points of its own for the field's response): 16 s on 16 vCPUs (AMD EPYC).", "pydefect, finite-size charge corrections, 28 runs: 2 to 12 s each on 4 vCPUs, summing to 92 s.", "Its runs, timed or not, include those on the perfect crystal, and any on an element, but not those behind its hull of competing phases."]}}